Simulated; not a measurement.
{"formula": "ErNi4As2", "space_group": "P4_2/mnm", "property": "relaxed structure and formation energy", "method": {"name": "r²SCAN", "program": "our DFT code", "known_error": "On compounds of trivalent lanthanides with 4f in the core in our tests, it missed measured volumes by 1.5% and five formation enthalpies by 0.1 eV per atom on average. Its competing phases and elements may have used one too. Put on one zero, their energies agreed within 0.13 meV per atom in nine of ten, but about one magnetic run in fifty ended in another state."}, "notes": ["A learned potential took the relaxation's first steps, and DFT finished it. No distortion of lower symmetry was looked for, except any that an order of spins or orbitals brings, so the crystal may be unstable against one.", "The hull is built from a list of measured and predicted phases of these elements, in the same method. Most of those were relaxed by a learned potential and then loosely by DFT, which in a few left the potential's cell as it was.", "The states at the Fermi level are averaged over about 0.1 eV.", "Our list of phases has no other structure of this formula, so none was compared.", "Er is calculated as trivalent, with its 4f electrons held in the core, so their moment and levels are left out. Its PAW file is pslibrary's, regenerated with an added f projector that was set by agreement with VASP.", "Holding 4f in the core leaves false steps in formation energy from one lanthanide to the next. The energy above the hull mostly cancels these steps. A frozen 4f shell overstates the lanthanides' contraction."], "structure": {"cell": {"a": 7.169, "c": 3.726}, "sites": [["Er", "2a", 0, 0, 0], ["Ni", "8i", 0.1544, 0.5879, 0], ["As", "4f", 0.2819, 0.2819, 0]], "relaxed_in": "r²SCAN", "before_relaxation": {"source": "a measured one from the Crystallography Open Database", "space_group": "P4_2/mnm", "cell": {"a": 7.216, "c": 3.757}, "sites": [["Er", "2a", 0, 0, 0], ["Ni", "8i", 0.1518, 0.5926, 0], ["As", "4f", 0.284, 0.284, 0]]}}, "values": {"formation_energy_eV_per_atom": -0.657, "energy_above_hull_meV_per_atom": 0, "band_gap_eV": 0.0, "states_at_fermi_level_per_eV_per_atom": 0.68, "unenhanced_sommerfeld_coefficient_mJ_per_K2_per_mol_of_atoms": 1.61, "density_g_per_cm3": 9.57, "volume_Å3_per_atom": 13.68, "magnetic_order_without_4f_moments": "none", "dimensions_of_bonding": 3, "is_polar": false, "nearest_neighbours_Å": {"Ni–As": 2.37, "Er–As": 2.86}, "neighbours": {"Er": "6 As (2 at 2.86 and 4 at 2.89 Å) and 12 Ni at 3.16 Å [ErAs₆ octahedron, angles 80 to 100°]", "Ni": "3 As (2 at 2.37 and 1 at 2.38 Å), 6 Ni (1 at 2.55, 4 at 2.59 and 1 at 2.61 Å) and 3 Er at 3.16 Å", "As": "6 Ni (4 at 2.37 and 2 at 2.38 Å) and 3 Er (1 at 2.86 and 2 at 2.89 Å)"}, "shortest_distances_of_other_pairs_Å": {"Er–Er": 3.73}, "lowest_mixture_of_other_formulas": [{"formula": "Er6Ni20As13", "space_group": "P-6", "share_of_atoms": 0.796, "formation_energy_eV_per_atom": -0.732, "structure_is_from": "the Materials Project"}, {"formula": "Ni", "share_of_atoms": 0.163}, {"formula": "ErAs", "space_group": "Fm-3m", "share_of_atoms": 0.041, "formation_energy_eV_per_atom": -1.799, "structure_is_from": "the Materials Project"}], "energy_above_that_mixture_meV_per_atom": -1}, "measured": ["Measured at an unlisted temperature: a = 7.216 Å and c = 3.757 Å (AnorganischeChemie, Organische 62, 1143, 2007; COD 1529069). The relaxed volume is 2.1% smaller. In the measured cell, the relaxed fractional coordinates put every atom within 0.04 Å of its measured place.", "Measured: volume 13.98 Å³/atom (diffraction)."], "notes_on_the_results": {"notes": ["Through its 6 As, Er shares edges with 2 Er and 12 Ni, and corners with 8 Er (Er–As–Er 140°) and 12 Ni. Through its 3 As, Ni shares edges with 3 Er and 1 Ni, and corners with 3 Er and 13 Ni (Ni–As–Ni 66 to 148°).", "The formation energy is relative to hcp Er (taken without spin, though weak 5d moments would lower that metal by about 20 meV per atom in r²SCAN with 4f frozen), ferromagnetic fcc Ni and black As (not its usual form).", "The relaxed crystal is itself among the listed phases, one from the Materials Project, and the Materials Project or the COD lists a sample in its space group.", "No lower state came from starting with parallel or opposed spins."]}, "run_times": {"relaxation_and_ground_state": ["Our DFT code, r²SCAN single point, 12 runs (14 atoms): from 13 s (160 k-points, light settings) to 59 s (160 k-points, spin-polarised, light settings) on 4 vCPUs (AMD EPYC), summing to 6.1 min.", "Our DFT code, r²SCAN single point (28 atoms, 96 k-points, spin-polarised, light settings): 36 s on 16 vCPUs (AMD EPYC).", "Our DFT code, r²SCAN relaxation (14 atoms, 192 k-points, 5 steps): 13 s on 16 vCPUs (AMD EPYC).", "Our DFT code, r²SCAN single point with band energies (14 atoms, 224 k-points, bands at 138 k-points): 15 s on 16 vCPUs (AMD EPYC).", "Together these used 42 vCPU-minutes."]}}